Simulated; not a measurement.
{"step": "Si–O + a free H atom → Si• + H–O", "site": "one of the stack's own Si–O bonds", "place": "1.7 Å into the amorphous SiO₂ from interface 1, β-Ga₂O₃(-201) under amorphous SiO₂", "stack": "amorphous SiO₂ on β-Ga₂O₃(-201)", "series": ["the reactions of one bond (at Si182–O220, one of the stack's own Si–O bonds) in a stack of amorphous SiO₂ on β-Ga₂O₃(-201), by the reagent"], "model": "The clean cell has 249 atoms and is 10.6 × 10.6 Å in the plane. It repeats 14 Å of β-Ga₂O₃ and 13 Å of amorphous SiO₂, with no vacuum. The periodic stack has 14 Å of β-Ga₂O₃(-201), at its own lattice, and 13 Å of amorphous SiO₂, with two abrupt interfaces and no hydrogen. The glass was melted and quenched between the crystal's faces, with springs to keep the crystal whole, on the learned potential NEP89, and then annealed on the learned potential PET-MAD, while a restraint kept the layers from polarising along the normal. This one was chosen from 8 that r²SCAN relaxed, by their energies, gaps, built-in fields and odd coordinations. r²SCAN aged it by keeping whichever of 210 local disturbances lowered it, and relaxed its atoms and its period. In r²SCAN its highest filled orbital is a tail state, mostly on one O atom. It is one model of many possible local structures. In HSE06 the clean stack has filled states on O up to 0.4 eV over the crystal's valence edge, which can take a hole from a defect.", "method": "Plane-wave PAW DFT in our DFT code, with waves that fade out about a cutoff of 510 eV and end at 561, the one k-point (¼, ¼, ¼) and 0.01 eV of Gaussian smearing. A model of springs sketched routes for this step, with its possible partners and the sides from which they meet. PET-MAD and another learned potential followed those, and proposed 2 routes. The meta-GGA r²SCAN took a single point at each one's top, and relaxed the ends of each, with all atoms free in a fixed lattice. It ran a climbing-image nudged elastic band of five inner images on 2 of them, and the one with about the lowest top is given, with a preference for the named bonds and for low ends. The screened hybrid HSE06 then relaxed that route's ends and band again. The values in the double range-separated hybrid HISS and the long-range corrected hybrid LC-ωPBE are single points on HSE06's structures. The values in r²SCAN+rVV10 and the GGA RPBE are single points on r²SCAN's structures. The periodic images of each stage's fitted dipole are removed by this study's own model of layered dielectrics. Every functional's start, top and end were solved with a search for lower electronic states. This is one step at one site of one model, and another mechanism can be lower. The energies have no vibrations, tunnelling or temperature.", "known_errors": "Against 10 measured activation energies of H₂'s reaction with dangling bonds and of the H's loss, with zero-point terms, HSE06 was 0.35 eV off on average (16% of their size). That missed our marks, but beat predicting no change between like cases. The others' mean misses were: HISS 0.36 eV (17%), r²SCAN 0.39 eV (18%). At the Si and Ge of a channel, its barriers counted from H₂ in the gas were on average 0.33 eV too low (21%), and its energies to free an H atom 0.48 eV too high (18%). Some of the measured barriers count from H₂ dissolved in the oxide, which could move that first error by 0.1 eV (6%) either way. Those are all in Si, SiGe, SiC or SiO₂, and no other material's, passivant's or step's energy was checked. In 162 cases drawn at random, a wider search from another seed found a top over 0.1 eV lower in r²SCAN for 11, by up to 1.05 eV (65% of its barrier). In 124 cases, VASP's r²SCAN barrier on the same structures differed by 0.01 eV on average (0.9%).", "notes": ["In HSE06 and r²SCAN the step between the relaxed ends differs from its name, as Si182–O246 also forms.", "In HSE06 and r²SCAN the program warned that an end may lie above its minimum, which would make the barrier from it too low.", "In HSE06 and r²SCAN the top still has the start's bonds unstretched. They change between other images, where a top of their own wasn't climbed, and could be higher.", "In HSE06 the path passes a well of at least 0.58 eV, so it is more than one step, and only one of its tops was climbed.", "In HSE06 the path dips at least 0.32 eV under its start on that side of the top, so the barrier from that dip is higher.", "In HSE06 the path dips at least 0.58 eV under its end on that side of the top, so the barrier from that dip is higher.", "In r²SCAN the path passes a well of at least 0.65 eV, so it is more than one step, and only one of its tops was climbed.", "In r²SCAN the path dips at least 0.27 eV under its start on that side of the top, so the barrier from that dip is higher.", "In r²SCAN the path dips at least 0.65 eV under its end on that side of the top, so the barrier from that dip is higher.", "In r²SCAN another route's start, with the reactants placed otherwise, lies 0.28 eV under this one's, so the barrier from there is that much higher.", "The two paths differ in whether Ga58–O185 changes, so some of the functionals' spread may come from that.", "In HSE06, HISS, LC-ωPBE, r²SCAN, r²SCAN+rVV10 and RPBE the end has an electron in the stack's own bands, or on atoms further from the site. Its energy then may depend on this thin cell, so no barrier or reaction energy uses it."], "conventions": "The reaction energy is the end's less the start's. Each is this route's own local minimum, with the reactants or the products side by side, and their lowest form can lie well under it. Atoms keep their numbers in the clean stack, but for added ones and the site's own H, which follow those, and z runs across the layers. Each near atom is given in one periodic image, so a bond may cross the cell's edge. An IAO charge is an atom's charge in our DFT code's intrinsic atomic orbitals.", "bonds_in_HSE06": {"broken": ["Si182–O220"], "formed": ["Si182–O246", "O203–H250", "O220–H250"]}, "barrier_eV": {"HSE06": 0.79, "HISS": 1.01, "LC-ωPBE": 1.04, "r²SCAN": 0.67, "r²SCAN+rVV10": 0.68, "RPBE": 0.44}, "eV over the neutral site alone and a free H atom": {"start": {"HSE06": 0.4, "HISS": 0.37, "LC-ωPBE": 0.38, "r²SCAN": 0.21, "r²SCAN+rVV10": 0.13, "RPBE": 0.61}, "top": {"HSE06": 1.18, "HISS": 1.38, "LC-ωPBE": 1.42, "r²SCAN": 0.88, "r²SCAN+rVV10": 0.81, "RPBE": 1.06}}, "agreement_of_the_functionals": {"spread_of_the_barrier": "0.60 eV, or 76% of HSE06's barrier"}, "paths": {"HSE06": {"distance_along_it_angstrom": [0.0, 2.73, 5.52, 7.46, 10.04, 12.23, 14.38], "uncorrected_energy_eV": [0.0, -0.07, -0.32, -0.16, 0.8, -1.45, -0.87], "lengths_angstrom": {"Si182–O220": [1.7, 1.7, 1.7, 1.61, 1.62, 1.68, 3.13], "Si182–O246": [3.06, 3.03, 3.03, 3.11, 3.17, 2.99, 1.75], "O203–H250": [3.16, 2.58, 3.98, 3.71, 1.48, 1.06, 1.35], "O220–H250": [3.23, 4.0, 4.77, 5.32, 3.22, 1.38, 1.06]}}, "r²SCAN": {"distance_along_it_angstrom": [0.0, 2.94, 5.91, 7.94, 10.64, 12.8, 14.84], "uncorrected_energy_eV": [0.0, -0.09, -0.27, -0.08, 0.68, -1.52, -0.86], "lengths_angstrom": {"Ga58–O185": [2.16, 2.17, 2.17, 2.19, 2.12, 2.1, 2.48], "Si182–O220": [1.7, 1.7, 1.7, 1.61, 1.62, 1.67, 3.09], "Si182–O246": [3.06, 3.02, 3.03, 3.11, 3.17, 3.08, 1.76], "O203–H250": [3.16, 2.69, 4.17, 3.8, 1.54, 1.01, 1.33], "O220–H250": [3.24, 4.23, 4.77, 5.21, 3.25, 1.56, 1.08]}}}, "hydrogen's_vibrations_in_r²SCAN": {"moving_atoms_with_all_others_held": ["H250"], "harmonic_modes_per_cm": {"start": [403, 506, 654], "top": ["1177i", 458, 709], "end": [1028, 1444, 1828]}, "zero_point_energy_to_add_eV": {"barrier": {"H": -0.025, "D": -0.017}, "reverse_barrier": {"H": -0.194, "D": -0.137}, "reaction_energy": {"H": 0.17, "D": 0.12}}}, "electrons_in_HSE06": {"gap of β-Ga₂O₃, eV": 4.19, "start": {"iao_charges": {"H250": 0.01, "Si182": 1.79, "O220": -0.84}, "hirshfeld_spins": {"H250": 0.67}, "localised orbitals over the valence edge of β-Ga₂O₃": [{"eV": 0.87, "spin": "up", "filling": 1.0, "largest_shares": {"H250": 0.65}}, {"eV": 6.52, "spin": "down", "filling": 0.0, "largest_shares": {"H250": 0.36}}]}, "top": {"iao_charges": {"H250": 0.12, "Si182": 1.8, "O220": -0.92}, "hirshfeld_spins": {"H250": 0.37, "O203": 0.12}, "localised orbitals over the valence edge of β-Ga₂O₃": [{"eV": 4.54, "spin": "up", "filling": 1.0, "largest_shares": {"H250": 0.41, "O203": 0.15}}]}, "end": {"iao_charges": {"H250": 0.38, "Si182": 1.8, "O220": -0.79}, "hirshfeld_spins": {"Ga41": 0.03, "Ga45": 0.02, "Ga37": 0.02, "Ga46": 0.02}}}, "ends_in_HSE06": {"start": [{"atom": "H250", "bonds_angstrom": {}}, {"atom": "Si182", "bonds_angstrom": {"O215": 1.59, "O228": 1.59, "O224": 1.633, "O220": 1.699}, "bond_angles_degrees": [88.5, 104.2, 108.0, 109.3, 123.1, 123.8]}, {"atom": "O220", "bonds_angstrom": {"Si174": 1.664, "Si182": 1.699, "Ga59": 2.128}, "bond_angles_degrees": [95.7, 127.6, 130.0]}], "end": [{"atom": "H250", "bonds_angstrom": {"O220": 1.062, "O203": 1.346}, "bond_angles_degrees": [168.6]}, {"atom": "Si182", "bonds_angstrom": {"O228": 1.573, "O215": 1.574, "O224": 1.653, "O246": 1.755}, "bond_angles_degrees": [85.3, 104.8, 110.1, 112.8, 119.1, 121.1]}, {"atom": "O220", "bonds_angstrom": {"H250": 1.062, "Si174": 1.651, "Ga59": 1.962}, "bond_angles_degrees": [97.2, 112.4, 136.4]}]}, "near_atoms_in_HSE06_angstrom": {"start": {"H250": [-1.26, -0.31, 2.04], "O203": [1.38, -0.98, 0.45], "O149": [0.18, -0.97, -1.96], "O224": [-1.85, -1.43, 0.04], "Si171": [1.45, -0.18, 1.8], "O196": [0.53, 1.19, 1.86], "Ga58": [1.91, -0.61, -1.25], "O247": [-2.6, 1.12, 0.0], "Si158": [-2.93, -0.36, -0.52], "O220": [-0.33, -3.08, 0.66], "O184": [0.84, -1.04, 3.05], "Ga59": [-0.38, -2.57, -1.4], "Si182": [-1.98, -2.78, 0.95], "O225": [-3.01, 1.38, 2.49], "O228": [-2.56, -2.36, 2.37], "O141": [-2.05, -3.11, -1.98], "O246": [-4.3, -1.0, 0.06], "Si174": [0.72, -4.12, 1.43], "O137": [0.72, -3.83, -2.15], "O202": [-0.86, 1.23, 4.13], "O189": [2.03, -4.25, 0.51], "Si175": [-2.45, 0.98, 3.95], "O215": [-2.71, -4.1, 0.45], "O206": [1.03, -3.62, 2.94], "O213": [-2.68, -0.58, 4.27], "O222": [0.11, 5.16, 1.46], "Ga60": [-2.62, -4.72, -1.26]}, "top, those over 0.1 Å from the start": {"H250": [0.0, 0.0, 0.0], "O203": [1.2, -0.76, 0.42], "Si171": [1.38, -0.15, 1.89], "O196": [0.43, 1.17, 2.01], "O220": [-0.29, -2.95, 1.24], "Ga59": [-0.53, -2.53, -2.26], "Si182": [-1.89, -2.74, 1.06], "O225": [-2.89, 1.4, 2.51], "O228": [-2.73, -2.28, 2.35], "O141": [-2.22, -3.11, -1.97], "Si174": [0.78, -4.1, 1.61], "O137": [0.7, -3.85, -2.28], "O202": [-0.85, 1.26, 4.28], "O215": [-2.52, -4.11, 0.52], "O206": [1.28, -3.73, 3.12], "O222": [0.23, 5.13, 1.53]}, "end, those over 0.1 Å from the start": {"H250": [0.61, -1.99, 0.55], "O224": [-1.84, -1.34, 0.31], "Si171": [1.38, -0.11, 1.89], "O196": [0.42, 1.2, 1.89], "O247": [-2.7, 1.15, -0.03], "Si158": [-2.8, -0.35, -0.54], "O220": [0.1, -2.92, 0.42], "O184": [0.73, -1.05, 3.05], "Ga59": [-0.35, -2.68, -1.48], "Si182": [-2.96, -2.43, 0.84], "O225": [-2.93, 1.32, 2.46], "O228": [-3.24, -2.21, 2.37], "O246": [-4.13, -1.4, 0.03], "O137": [0.79, -3.89, -2.21], "O202": [-0.91, 1.38, 4.18], "O189": [2.1, -4.51, 0.62], "O215": [-2.88, -3.95, 0.44], "O222": [-0.11, 5.35, 1.34]}}, "other_routes_in_r²SCAN": ["Its top lies 0.06 eV over the given one's, and in it Si182–O246 also forms."], "run_times": ["r²SCAN relaxation in our DFT code (249 atoms): 51 s on 16 vCPUs (AMD EPYC).", "r²SCAN single point with a search for lower states in our DFT code (249 atoms): 101 s on 16 vCPUs (AMD EPYC).", "sketches of the reaction's routes from a model of springs: 4 s on 2 vCPUs (Intel Xeon).", "searches for saddles and their ends with a learned potential, and not DFT (250 atoms): 90 s on one shared H100.", "r²SCAN single point in our DFT code, 2 runs (250 atoms): 91 to 213 s each on 16 vCPUs (AMD EPYC, Intel Xeon).", "r²SCAN relaxation of a reaction's end in our DFT code, 2 runs (250 atoms): 271 to 396 s each on 16 vCPUs (AMD EPYC 9755, Intel Xeon).", "search of the reaction's routes with the learned potential PET-MAD (250 atoms): 697 s on 16 vCPUs (Intel Xeon).", "r²SCAN relaxation of a reaction's end in our DFT code, 4 runs (250 atoms): 12 to 16 s each on one H100.", "r²SCAN elastic band in our DFT code, 2 runs (250 atoms): 117 to 160 s each on one H100.", "r²SCAN single point with a search for lower states in our DFT code, 3 runs (250 atoms): 14 to 15 s each on one H100.", "HSE06 relaxation in our DFT code (249 atoms): 293 s on 16 vCPUs (AMD EPYC).", "HSE06 single point with a search for lower states in our DFT code (249 atoms): 37 s on one H200.", "HSE06 relaxation of a reaction's end in our DFT code, 2 runs (250 atoms): 20 to 22 s each on one H100.", "HSE06 elastic band in our DFT code (250 atoms): 375 s on one H100.", "HSE06 single point with a search for lower states in our DFT code, 3 runs (250 atoms): 39 to 47 s each on one H100.", "HISS single point with a search for lower states in our DFT code, 4 runs (249 to 250 atoms): 48 to 61 s each on one H100.", "RPBE single point with a search for lower states in our DFT code, 3 runs (250 atoms): 12 to 14 s each on one H100.", "RPBE single point with a search for lower states in our DFT code (249 atoms): 153 s on 16 vCPUs (Intel Xeon).", "r²SCAN+rVV10 single point with a search for lower states in our DFT code, 3 runs (250 atoms): 14 to 16 s each on one H100.", "r²SCAN+rVV10 single point with a search for lower states in our DFT code (249 atoms): 170 s on 16 vCPUs (Intel Xeon).", "LC-ωPBE single point with a search for lower states in our DFT code, 4 runs (249 to 250 atoms): 71 to 105 s each on one H100.", "r²SCAN displacements of hydrogen in our DFT code, 3 runs (250 atoms): 494 to 622 s each on 16 vCPUs (Intel Xeon 6975P-C)."]}